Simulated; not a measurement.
{"formula": "MgZn2Te3", "space_group": "Cc", "property": "Seebeck coefficient against doping and temperature", "of": {"carriers": "electrons"}, "method": {"name": "Boltzmann equation at a constant relaxation time, on r²SCAN's bands with spin–orbit coupling and without rVV10", "program": "The DFT code and BoltzTraP2 26.3.1"}, "notes": ["BoltzTraP2 interpolated the bands from 212 k-points that symmetry leaves distinct, and misses further points near the edges by about 1 meV.", "Each mass is that of one parabolic band with as many electrons and the same conductivity or Seebeck coefficient.", "The values without an axis are for grains of all orientations side by side. In so low a symmetry the axes are the conductivity's principal ones, which are found anew at each doping and temperature.", "While one sign of carrier conducts, the coefficient depends on how the relaxation time changes with energy, and not on its length. The second set of values has scattering in proportion to the density of states, which in doped crystals missed measurements by more, nearly always falling short, and sometimes had the wrong sign.", "Doping only moves the Fermi level in the static crystal's bands, which is crude at 10²¹ per cm³. Phonon drag and polarons are left out, and whether the crystal can be so doped or so heated isn't calculated.", "The remaining notes are on the crystal's structure and ground state.", "The gap in r²SCAN+rVV10 is typically 20 to 30% too narrow, by our tests.", "With spin–orbit coupling a gap in r²SCAN+rVV10 is usually too narrow, so it needn't be nearer the real one than the gap without."], "caution": "Some of these results are doubtful; see the notes after them.", "values": {"net_doping_per_cm3": [1e+18, 1e+19, 1e+20, 1e+21], "seebeck_coefficient_microvolt_per_K": {"300 K": [-252, -93, -59, null], "600 K": [-350, -173, -114, null], "900 K": [-446, -265, -170, null]}, "seebeck_coefficient_with_scattering_by_density_of_states_microvolt_per_K": {"300 K": [-201, -56, 49, null], "600 K": [-285, -108, 26, null], "900 K": [-345, -157, -8, null]}, "seebeck_coefficient_by_axis_microvolt_per_K": {"best conducting": {"300 K": [-252, -94, -72, null], "600 K": [-354, -179, -130, null], "900 K": [-460, -280, -187, null]}, "second": {"300 K": [-252, -93, -56, null], "600 K": [-349, -172, -106, null], "900 K": [-441, -259, -158, null]}, "third": {"300 K": [-251, -92, -45, null], "600 K": [-346, -167, -98, null], "900 K": [-434, -252, -156, null]}}, "conductivity_over_relaxation_time_1e18_per_ohm_m_s": {"300 K": [0.18, 1.6, 11, null], "600 K": [0.16, 1.5, 10, null], "900 K": [0.13, 1.3, 9.3, null]}, "conductivity_over_relaxation_time_by_axis_1e18_per_ohm_m_s": {"best conducting": {"300 K": [0.19, 1.8, 13, null], "600 K": [0.17, 1.6, 13, null], "900 K": [0.15, 1.4, 12, null]}, "second": {"300 K": [0.18, 1.6, 11, null], "600 K": [0.16, 1.5, 9.9, null], "900 K": [0.13, 1.2, 8.7, null]}, "third": {"300 K": [0.17, 1.5, 9.1, null], "600 K": [0.15, 1.4, 8.5, null], "900 K": [0.12, 1.1, 7.5, null]}}, "fermi_level_above_the_conduction_band_bottom_eV": {"300 K": [0.0, 0.1, 0.36, null], "600 K": [-0.08, 0.07, 0.32, null], "900 K": [-0.18, 0.01, 0.26, null]}, "conductivity_mass_in_electron_masses": {"300 K": [0.16, 0.17, 0.26, null], "600 K": [0.18, 0.19, 0.27, null], "900 K": [0.21, 0.22, 0.3, null]}, "seebeck_mass_in_electron_masses": {"300 K": [0.15, 0.15, 0.43, null], "600 K": [0.16, 0.18, 0.45, null], "900 K": [0.23, 0.26, 0.53, null]}, "highest_power_factor_over_relaxation_time_1e10_W_per_m_K2_s": {"300 K": 8.4, "600 K": 29, "900 K": 57}, "doping_at_that_power_factor_per_cm3": {"300 K": 3e+20, "600 K": 5e+20, "900 K": 7e+20}, "seebeck_coefficient_at_that_power_factor_microvolt_per_K": {"300 K": -55, "600 K": -91, "900 K": -119}, "with_a_coefficient_of_at_least_100_microvolt_per_K": {"highest_power_factor_over_relaxation_time_1e10_W_per_m_K2_s": {"300 K": 1.5, "600 K": 27}, "doping_at_that_power_factor_per_cm3": {"300 K": 5e+18, "600 K": 3e+20}, "seebeck_coefficient_at_that_power_factor_microvolt_per_K": {"300 K": -133, "600 K": -101}}, "gap_of_these_bands_eV": 1.95}, "structure": {"cell": {"a": 7.594, "b": 13.187, "c": 7.57, "beta": 109.24}, "sites": [["Mg", "4a", 0, 0.0854, 0], ["Zn", "4a", 0.0005, 0.2537, 0.4993], ["Zn", "4a", 0.0011, 0.417, -0.0005], ["Te", "4a", 0.3681, 0.4094, 0.1139], ["Te", "4a", 0.3702, 0.2424, 0.6284], ["Te", "4a", 0.3875, 0.082, 0.1295]], "relaxed_in": "r²SCAN+rVV10", "starting_structure": "a calculated one from the Alexandria database"}, "ground_state": {"method": "r²SCAN+rVV10", "program": "dft", "energy_above_hull_meV_per_atom": 15, "magnetic_order": "none"}, "notes_on_the_results": {"notes": ["The bands have a gap of 1.95 eV, against a gap of 2.21 eV without spin–orbit coupling.", "Within 0.3 eV of their bottom, the conduction bands have minima at Γ (one valley).", "A null Seebeck coefficient at one doping is where the Fermi level would lie over 0.5 eV beyond the gap, which wasn't calculated.", "The highest power factor is sought among the dopings of 10¹⁷ to 10²¹ per cm³ that give the coefficient the carriers' own sign, and leave the Fermi level within 0.5 eV of the gap. At 600 and 900 K it is still rising at one of those limits. At 300 and 600 K its coefficient is under 100 μV/K in size, so the carriers' own conduction of heat would leave a poor thermoelectric."], "on_the_method": {"known_error": "In our only tests with gaps over 1 eV in r²SCAN, on three oxides and TiCoSb, whose gaps reach 2.2 eV, it fell short of all 14 measured coefficients, typically by a third."}}, "run_times": {"this_property": ["r²SCAN single point, 2 runs (12 atoms): 14 s (3×3×3 k-mesh) and 23 s (5×5×5 k-mesh) on 4 vCPUs.", "r²SCAN single point with band energies, 2 runs (12 atoms, 3×3×3 k-mesh): 13 s (bands at 5 k-points) and 28 s (bands at 68 k-points) on 4 vCPUs.", "r²SCAN+SOC single point with band energies, 4 runs (12 atoms, 3×3×3 k-mesh): from 18 s (bands at 5 k-points) to 2.3 min (bands at 155 k-points) on 16 vCPUs (AMD EPYC), summing to 4.1 min.", "BoltzTraP2, band interpolation and Boltzmann transport (12 atoms, 20 bands, 212 irreducible k-points): 17 s on 4 vCPUs (AMD EPYC).", "BoltzTraP2, band interpolation and search for valleys (12 atoms, 20 bands, 212 irreducible k-points): 10 s on 4 vCPUs (AMD EPYC).", "Together these used 73 vCPU-minutes."]}}